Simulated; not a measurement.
{"formula": "CrCl3", "space_group": "R-3", "property": "Bader charges", "method": {"name": "r²SCAN+U+rVV10 (U = 1 eV on Cr), with Bader's analysis of the density", "program": "our DFT code", "known_error": "In our tests on over 100 crystals, our DFT code's and VASP's mean charges of an element differed by 0.01 e in the median, and by about 0.3 e at most, in perchlorates, where our DFT code's match a calculation with all the electrons."}, "notes": ["A Bader charge is not an oxidation state: in a salt it's usually smaller, and in an alloy it also counts how the atoms share the space.", "Our own script averages the atoms' charges, and gives any maximum of the density on a bond between two like atoms of a non-metal or metalloid to those atoms.", "The remaining notes are on the crystal's structure and ground state.", "In our tests on five chlorides and bromides, the gap in r²SCAN with a U was up to 1.5 eV too narrow.", "r²SCAN+U+rVV10 can choose the wrong magnetic order, or give one to a crystal that really has none."], "caution": "The crystal's structure or ground state is in some doubt; see the notes after the results.", "values": {"mean_charges_e": {"Cr": 1.65, "Cl": -0.55}, "mean_basin_volumes_Å3": {"Cr": 9.0, "Cl": 26.6}}, "structure": {"cell": {"a": 5.973, "c": 17.251}, "sites": [["Cr", "6c", 0, 0, 0.1665], ["Cl", "18f", 0.0007, 0.3532, 0.4226]], "relaxed_in": "r²SCAN+U+rVV10 (U = 1 eV on Cr)", "starting_structure": "a calculated one from the Materials Project"}, "ground_state": {"method": "r²SCAN+U+rVV10", "program": "our DFT code", "energy_above_hull_meV_per_atom": 0, "magnetic_order": "ferromagnetic", "kind_of_order_is_decided_in_this_method": false}, "notes_on_the_results": {"notes": ["The remaining notes are on the crystal's structure and ground state.", "The magnetic order is undecided, since the lowest states are too close to rank with confidence.", "The gap depends on the order: in r²SCAN+U+rVV10 and on the same k-points, another state, with opposed spins and no net moment, has a gap that is 0.15 eV wider."]}, "run_times": {"this_property": ["Our DFT code, r²SCAN+U+rVV10 single point with Bader charges (8 atoms, 392 k-points, spin-polarised): 19 s on 16 vCPUs (AMD EPYC)."]}}